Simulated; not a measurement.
{"formula": "YS2", "space_group": "Pnma", "property": "relaxed structure and formation energy", "method": {"name": "r²SCAN", "program": "dft", "known_error": "On compounds other than oxides and halides in our tests, it missed measured formation enthalpies by 0.06 eV per atom and volumes by 1.6% on average. Its competing phases and elements may have used any of our builds. Put on one zero, their energies agreed within 0.13 meV per atom in nine of ten, but about one magnetic run in fifty ended in another state."}, "notes": ["A learned potential took the relaxation's first steps, and DFT finished it. No distortion of lower symmetry was looked for, except any that an order of spins or orbitals brings, so the crystal may be unstable against one.", "The hull is built from a list of measured and predicted phases of these elements, in the same method. Most of those were relaxed by a learned potential and then loosely by DFT, which in a few left the potential's cell as it was.", "In our tests the cohesive energies of 22 transition metals missed by 0.4 eV per atom on average, and a compound carries its elements' errors in proportion.", "A label such as S1 counts that element's sites, in the structure's order.", "The formation energy is relative to hcp Y (ferromagnetic in r²SCAN, unlike the real metal; the moments lower that metal by about 40 meV per Y atom) and orthorhombic S₈."], "caution": "Some of these results are doubtful; see the notes after them.", "values": {"formation_energy_eV_per_atom": -1.983, "energy_above_hull_meV_per_atom": 24, "cohesive_energy_eV_per_atom": 5.33, "band_gap_eV": 0.56, "gap_is_direct": false, "least_direct_gap_eV": 1.56, "density_g_per_cm3": 4.18, "volume_Å3_per_atom": 20.25, "magnetic_order": "none", "dimensions_of_bonding": 3, "is_polar": false, "nearest_neighbours_Å": {"S–S": 2.1, "Y–S": 2.78}, "neighbours": {"Y": "9 S at 2.78 to 3.10 Å", "S1": "1 S at 2.10 Å and 4 Y (2 at 2.80 and 2 at 3.10 Å)", "S2": "1 S at 2.10 Å and 4 Y (2 at 2.92 and 2 at 2.99 Å)", "S3": "5 Y at 2.78 to 3.01 Å"}, "shortest_distances_of_other_pairs_Å": {"Y–Y": 3.91}, "lowest_mixture_of_other_formulas": [{"formula": "Y2S3", "space_group": "Ia-3", "share_of_atoms": 0.833, "formation_energy_eV_per_atom": -2.408, "structure_is_by_analogy": true}, {"formula": "S", "share_of_atoms": 0.167}], "energy_above_that_mixture_meV_per_atom": 24}, "measured": ["Measured on YS2 (phase not stated): density 4.25 g/cm³.", "Measured on YS2 (phase not stated): density 4.35 g/cm³ (x-ray)."], "structure": {"cell": {"a": 7.806, "b": 15.784, "c": 3.945}, "sites": [["Y", "8d", 0.1291, 0.1119, 0.2181], ["S", "4c", 0.105, 0.25, 0.6617], ["S", "4c", 0.3888, 0.25, 0.1569], ["S", "8d", 0.1253, 0.5655, 0.2404]], "relaxed_in": "r²SCAN", "before_relaxation": {"source": "a guess, made by putting other elements into another crystal's structure, and relaxing or resizing it with learned potentials", "space_group": "Pnma", "cell": {"a": 7.784, "b": 15.789, "c": 3.955}, "sites": [["Y", "8d", 0.1282, 0.1124, 0.2205], ["S", "4c", 0.1058, 0.25, 0.6621], ["S", "4c", 0.389, 0.25, 0.1574], ["S", "8d", 0.1257, 0.5658, 0.2397]]}}, "notes_on_the_results": {"notes": ["With a gap as narrow as this crystal's, r²SCAN can put the wrong valley lowest, as it does in Ge.", "Through its 9 S, Y shares faces with 5 Y, edges with 4 Y, and corners with 8 Y.", "Another structure of this formula, one from OQMD in space group C2/m, lies 22 meV per atom below the crystal. That structure has a formation energy of −2.004 eV per atom and 23.0 Å³ per atom, and is listed with 6 atoms in its primitive cell. On its own mesh of k-points, that structure's gap is 2.3 eV in r²SCAN.", "The Y₂S₃ in the mixture lies 9 meV per atom below a measured form, which is in space group P2_1/m (COD 4030479).", "The relaxed crystal is itself among the listed phases, one built by analogy with a form of CeS₂.", "No moments survive from a start with parallel spins.", "The band gap is indirect, from a point near k = (0.43, 0.06, 0.47) to Γ. The least direct gap lies at Γ. Here k is in the reciprocal axes of the conventional cell.", "At its size, the gap in r²SCAN is typically 20 to 40% too narrow, by our tests, and can be under half the real one."]}, "run_times": {"relaxation_and_ground_state": ["The learned potential PET-MAD, first guess at the structure, which DFT may not use (24 atoms): 10 s on 4 vCPUs (AMD EPYC).", "r²SCAN single point (24 atoms, 16 k-points, spin-polarised): 21 s on 4 vCPUs (AMD EPYC).", "r²SCAN single point, 2 runs (24 atoms): 10 s (96 k-points) and 10 s (80 k-points) on 16 vCPUs (AMD EPYC).", "r²SCAN relaxation (24 atoms, 36 k-points, 5 steps): 11 s on 16 vCPUs (AMD EPYC).", "r²SCAN single point with band energies, 3 runs (24 atoms, 60 k-points): from 10 s (bands at 25 k-points) to 20 s (bands at 87 k-points) on 16 vCPUs (AMD EPYC), summing to 43 s.", "Together these used 22 vCPU-minutes."]}}